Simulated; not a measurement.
{"material": "amorphous SiO₂/largely crystalline HfO₂ with an oxide layer of 75% La and 25% Li", "family": "dipole layers between amorphous silica and largely crystalline hafnia", "design": {"dopant": "La", "codopant": "Li", "share": 25}, "added_cations_1e14_per_cm2": {"La": 5.44, "Li": 1.81}, "method": "Learned potentials made this structure. NEP89 quenched the two films, and PET-MAD relaxed them, and then, with every mass set to 25 u, melted the middle of the stack at 5000 K, held it at 3200 K for 4.5 ps, cooled it to 1400 K in 9 ps and then to 100 K, and relaxed it. r²SCAN at 500 eV (PAW, Γ point, dipole correction) then relaxed it for up to 12 steps, towards 0.12 eV/Å. Atoms tagged 0 stayed where the potentials put them, and those tagged 2 moved as one body. The undoped stacks' and crystalline oxides' values were calculated beforehand in the DFT code, with the same PAW files. A threshold shift is the vacuum step of a blank, which is the same stack with a layer of HfO₂, less this stack's.", "check_against_measurements": "This method missed its check: for six elements, differences between mean shifts were 0.32 V off, where 0.25 was allowed and predicting no change gives 0.44. That supports a large change's direction, and not its size. The other quantities are unchecked. No measured shift was compared for Li.", "limits": "There is no silicon channel, gate metal or fixed charge, and the layer was put at the interface by hand. The potentials have no explicit long-range electrostatics. PET-MAD's energies favour large dipoles more than r²SCAN's do, so it probably exaggerates differences between layers. The slab's free faces can set its gap. The melt's height is fixed by an assumed volume for each oxide, which the added thickness mostly repeats.", "note": "This is one small glass. Its step scatters from glass to glass by 0.6 to 1.2 V, depending on the layer, so only the mean of many is a prediction. A state's shares are as the DFT code divides it among the atoms, and another division would give other shares.", "zero_of_the_shifts": "The blank only adds HfO₂ to HfO₂, which should shift nothing, yet its vacuum step lies 0.26 ± 0.05 V from that of the stack with no layer, for an unknown cause. So the zero of these shifts is unsure by about that much, and those from the blank were mostly more negative than the measured ones.", "threshold_shift_of_all_cells_V": {"mean": -0.738, "standard_error": 0.068, "cells": 127, "mean_from_the_stack_with_no_layer": -0.471}, "r2SCAN": {"vacuum_step_hafnia_less_silica_eV": -1.004, "slab_gap_eV": 4.495, "highest_filled_state_shares": {"O": 0.93, "Si": 0.0, "Hf": 0.04, "La": 0.03, "Li": 0.0}, "lowest_empty_state_shares": {"O": 0.42, "Si": 0.01, "Hf": 0.54, "La": 0.03, "Li": 0.0}, "threshold_shift_V": -0.54, "largest_force_left_eV_per_angstrom": 0.108, "dopants": {"La": {"effective_coordination_number": 5.43, "oxygen_bond_angstrom": 2.426, "share_of_its_oxygens_on_Si": 0.33, "share_of_its_oxygens_on_Hf": 0.71}, "Li": {"effective_coordination_number": 4.24, "oxygen_bond_angstrom": 1.957, "share_of_its_oxygens_on_Si": 0.33, "share_of_its_oxygens_on_Hf": 0.78}}, "Si_O_Si_bridges": 42, "oxygens_on_one_Si": 12, "O_O_bonds": 0}, "structure_from_the_learned_potentials": {"cell_angstrom": [10.5, 10.5, 29.0], "elements": "O Si Si Si O O O Si O O O O O O O Si O O Si Si O O Si O O Si O O Si O Si O Si O Si O O O Si O O O O O Si Si O O O Si O O O O Si O O Si O O O O O Si O Si O Si Si Si O O O O O Hf O Hf O O Hf Hf Hf Hf Hf O O O Hf O O O O Hf O Hf O O O O O O O O O O O O O Hf O Hf Hf O Hf Hf O O O O Hf Hf O O O Hf O O Hf O Hf Hf Hf O O O Hf O O O O Hf O O O O O La O O La La O Li La O La O La O O Li", "tags": "111010100110101011000100100011101000011111101111011010101000010100111010111121111111212121222221221212221222122122211111211122211122221122122121111111111111111111", "positions_angstrom": [[1.711, 4.161, 12.559], [6.005, 9.3, 10.296], [4.345, 6.942, 13.53], [6.634, 8.382, 7.432], [7.063, 10.14, 13.423], [3.826, 2.789, 8.746], [5.795, 1.909, 13.359], [9.465, 2.589, 8.199], [0.504, 2.255, 7.736], [6.551, 5.882, 11.211], [1.985, 7.67, 9.906], [0.215, 10.23, 7.693], [6.855, 8.407, 11.318], [9.564, 5.928, 6.012], [4.476, 8.758, 10.1], [0.152, 10.073, 6.058], [1.137, 1.161, 12.64], [6.044, 0.289, 10.999], [8.408, 1.641, 5.763], [4.251, 2.934, 7.207], [5.741, 6.997, 7.433], [2.524, 9.712, 11.558], [5.97, 5.375, 7.354], [7.142, 5.053, 6.291], [3.791, 5.472, 13.887], [5.689, 0.572, 6.025], [8.088, 7.968, 6.888], [10.138, 7.206, 8.322], [8.66, 2.722, 11.086], [9.954, 3.539, 11.661], [6.178, 4.562, 10.38], [8.391, 1.663, 7.397], [3.458, 3.072, 10.274], [6.766, 9.087, 8.874], [2.854, 0.858, 6.07], [1.548, 0.157, 5.398], [4.211, 0.313, 5.355], [1.254, 0.798, 9.919], [0.422, 7.104, 9.781], [8.17, 1.52, 12.078], [4.674, 4.055, 10.773], [5.968, 7.072, 13.423], [1.932, 3.621, 10.145], [4.683, 4.481, 6.908], [7.008, 7.081, 12.18], [3.11, 8.359, 10.901], [3.554, 7.385, 12.14], [9.229, 2.146, 9.711], [3.076, 2.492, 6.145], [6.616, 0.863, 12.45], [8.469, 7.067, 12.846], [6.43, 4.784, 8.79], [0.411, 5.559, 10.283], [9.149, 4.119, 7.803], [5.259, 5.847, 18.437], [2.651, 0.53, 7.68], [6.184, 7.186, 18.298], [9.586, 7.378, 6.789], [9.504, 0.503, 5.364], [8.792, 3.213, 5.364], [6.974, 1.133, 5.174], [3.336, 1.752, 11.24], [6.045, 9.573, 6.519], [2.02, 0.742, 11.364], [5.433, 1.809, 7.061], [8.686, 4.574, 6.309], [10.092, 7.858, 10.961], [10.038, 7.472, 12.567], [0.885, 4.306, 11.19], [1.196, 0.878, 8.314], [0.131, 8.698, 13.404], [10.424, 8.464, 5.892], [7.8, 0.388, 15.96], [8.542, 4.973, 19.342], [1.542, 2.635, 20.162], [10.279, 3.908, 19.593], [10.225, 1.253, 22.011], [3.304, 4.117, 19.738], [5.982, 10.108, 18.316], [1.554, 5.134, 19.674], [1.757, 1.442, 18.476], [3.006, 9.041, 19.592], [10.169, 8.789, 19.707], [6.637, 8.729, 19.566], [6.725, 5.032, 23.399], [8.565, 2.625, 20.259], [4.976, 8.984, 23.764], [3.338, 2.838, 18.222], [4.976, 7.616, 22.294], [3.635, 5.75, 18.17], [3.22, 3.782, 21.814], [6.724, 6.5, 22.005], [10.228, 3.781, 21.817], [10.224, 5.03, 23.402], [3.222, 1.252, 22.008], [8.878, 9.539, 16.873], [4.972, 3.735, 23.764], [1.477, 8.981, 23.765], [8.403, 7.801, 20.187], [10.224, 6.5, 22.009], [2.661, 8.273, 17.792], [1.477, 3.734, 23.776], [1.474, 0.923, 23.826], [8.474, 0.927, 23.825], [1.462, 7.731, 20.116], [8.471, 6.179, 23.823], [6.732, 3.779, 21.816], [4.976, 0.925, 23.818], [3.48, 0.337, 18.878], [4.975, 2.366, 22.293], [6.732, 9.029, 21.81], [0.065, 3.102, 16.29], [1.474, 7.615, 22.291], [1.473, 6.177, 23.823], [8.475, 7.618, 22.291], [1.822, 5.457, 14.206], [5.088, 2.558, 20.116], [7.759, 8.117, 16.184], [10.271, 7.723, 17.96], [1.584, 6.565, 15.912], [10.225, 10.278, 23.397], [1.566, 6.475, 17.988], [5.21, 5.15, 19.939], [6.98, 2.293, 18.2], [3.226, 6.501, 22.009], [6.727, 10.281, 23.395], [10.227, 9.03, 21.81], [6.215, 4.755, 17.679], [6.914, 3.737, 19.637], [3.629, 10.44, 14.808], [1.474, 2.368, 22.3], [8.477, 2.37, 22.298], [3.224, 10.277, 23.395], [8.48, 3.735, 23.775], [5.089, 1.68, 16.279], [10.433, 9.891, 15.816], [3.224, 5.03, 23.4], [6.728, 1.252, 22.006], [10.283, 2.335, 18.224], [4.976, 6.177, 23.826], [8.478, 8.984, 23.767], [5.105, 1.469, 18.266], [3.224, 9.029, 21.808], [0.228, 4.86, 17.629], [4.807, 8.18, 20.18], [8.73, 4.119, 16.125], [0.38, 6.209, 13.062], [9.527, 0.146, 13.728], [1.079, 10.213, 19.345], [1.548, 3.776, 15.137], [2.012, 8.97, 15.525], [8.421, 6.046, 17.241], [7.295, 3.508, 10.85], [8.585, 1.4, 18.881], [5.803, 9.49, 15.332], [8.706, 9.972, 18.844], [3.417, 2.035, 14.622], [1.604, 1.552, 16.499], [7.185, 2.573, 15.617], [9.7, 2.198, 14.726], [4.036, 7.905, 14.767], [0.44, 2.838, 13.302]]}, "structure_after_r2SCAN": {"cell_angstrom": [10.5, 10.5, 29.0], "elements": "O Si Si Si O O O Si O O O O O O O Si O O Si Si O O Si O O Si O O Si O Si O Si O Si O O O Si O O O O O Si Si O O O Si O O O O Si O O Si O O O O O Si O Si O Si Si Si O O O O O Hf O Hf O O Hf Hf Hf Hf Hf O O O Hf O O O O Hf O Hf O O O O O O O O O O O O O Hf O Hf Hf O Hf Hf O O O O Hf Hf O O O Hf O O Hf O Hf Hf Hf O O O Hf O O O O Hf O O O O O La O O La La O Li La O La O La O O Li", "tags": "111010100110101011000100100011101000011111101111011010101000010100111010111121111111212121222221221212221222122122211111211122211122221122122121111111111111111111", "positions_angstrom": [[1.755, 4.279, 12.476], [5.961, 9.41, 10.254], [4.314, 7.05, 13.513], [6.634, 8.382, 7.432], [6.879, 10.34, 13.34], [3.826, 2.789, 8.746], [5.648, 2.126, 13.172], [9.465, 2.589, 8.199], [0.504, 2.255, 7.736], [6.364, 6.105, 11.063], [1.972, 7.782, 9.877], [0.215, 10.23, 7.693], [6.778, 8.587, 11.358], [9.564, 5.928, 6.012], [4.432, 8.869, 10.064], [0.152, 10.073, 6.058], [1.104, 1.28, 12.638], [5.975, 0.439, 10.864], [8.408, 1.641, 5.763], [4.251, 2.934, 7.207], [5.741, 6.997, 7.433], [2.5, 9.781, 11.593], [5.97, 5.375, 7.354], [7.142, 5.053, 6.291], [3.772, 5.583, 13.919], [5.689, 0.572, 6.025], [8.088, 7.968, 6.888], [10.138, 7.206, 8.322], [8.633, 2.872, 11.066], [9.968, 3.639, 11.607], [6.129, 4.682, 10.374], [8.391, 1.663, 7.397], [3.432, 3.126, 10.254], [6.766, 9.087, 8.874], [2.854, 0.858, 6.07], [1.548, 0.157, 5.398], [4.211, 0.313, 5.355], [1.224, 0.818, 9.919], [0.426, 7.194, 9.758], [8.05, 1.664, 11.991], [4.645, 4.113, 10.752], [5.934, 7.103, 13.392], [1.913, 3.675, 10.069], [4.683, 4.481, 6.908], [6.92, 7.195, 12.113], [3.089, 8.449, 10.885], [3.532, 7.438, 12.095], [9.165, 2.216, 9.713], [3.076, 2.492, 6.145], [6.48, 1.039, 12.33], [8.416, 7.068, 12.686], [6.43, 4.784, 8.79], [0.437, 5.655, 10.248], [9.149, 4.119, 7.803], [5.033, 6.062, 18.195], [2.651, 0.53, 7.68], [5.957, 7.402, 18.084], [9.586, 7.378, 6.789], [9.504, 0.503, 5.364], [8.792, 3.213, 5.364], [6.974, 1.133, 5.174], [3.285, 1.825, 11.24], [6.045, 9.573, 6.519], [1.979, 0.805, 11.372], [5.433, 1.809, 7.061], [8.686, 4.574, 6.309], [10.053, 7.99, 10.868], [9.953, 7.608, 12.464], [0.902, 4.392, 11.125], [1.196, 0.878, 8.314], [-0.08, 8.86, 13.34], [10.424, 8.464, 5.892], [7.646, 0.723, 15.791], [8.316, 5.205, 19.138], [1.322, 2.859, 19.926], [10.055, 4.131, 19.373], [9.998, 1.481, 21.778], [3.087, 4.336, 19.507], [5.78, 10.334, 18.052], [1.337, 5.359, 19.471], [1.542, 1.657, 18.246], [2.781, 9.274, 19.362], [9.952, 9.021, 19.494], [6.417, 8.952, 19.335], [6.498, 5.26, 23.166], [8.339, 2.855, 20.033], [4.749, 9.212, 23.531], [3.124, 3.063, 17.989], [4.749, 7.844, 22.06], [3.41, 5.961, 17.943], [2.994, 4.009, 21.58], [6.498, 6.727, 21.772], [10.001, 4.009, 21.583], [9.997, 5.258, 23.169], [2.996, 1.48, 21.775], [8.64, 9.857, 16.744], [4.745, 3.962, 23.531], [1.25, 9.208, 23.532], [8.177, 8.021, 19.945], [9.997, 6.728, 21.776], [2.444, 8.492, 17.578], [1.25, 3.961, 23.543], [1.247, 1.151, 23.593], [8.248, 1.155, 23.592], [1.245, 7.955, 19.895], [8.244, 6.406, 23.59], [6.505, 4.007, 21.583], [4.749, 1.153, 23.585], [3.271, 0.558, 18.638], [4.748, 2.594, 22.059], [6.505, 9.257, 21.577], [-0.186, 3.36, 16.108], [1.247, 7.843, 22.058], [1.247, 6.405, 23.59], [8.248, 7.845, 22.058], [1.775, 5.637, 14.097], [4.853, 2.787, 19.894], [7.538, 8.435, 16.069], [10.06, 7.94, 17.768], [1.411, 6.754, 15.736], [9.998, 10.505, 23.163], [1.344, 6.705, 17.814], [4.999, 5.379, 19.704], [6.749, 2.537, 17.98], [3.0, 6.729, 21.776], [6.5, 10.508, 23.162], [10.0, 9.257, 21.576], [5.991, 4.978, 17.433], [6.695, 3.98, 19.413], [3.39, 10.628, 14.639], [1.247, 2.596, 22.067], [8.25, 2.598, 22.065], [2.997, 10.504, 23.162], [8.253, 3.963, 23.542], [4.873, 1.87, 16.067], [10.241, 10.113, 15.729], [2.997, 5.257, 23.167], [6.501, 1.479, 21.772], [10.05, 2.55, 18.008], [4.75, 6.405, 23.593], [8.251, 9.211, 23.533], [4.888, 1.703, 18.058], [2.997, 9.256, 21.575], [-0.005, 5.086, 17.438], [4.591, 8.429, 19.952], [8.506, 4.398, 15.912], [0.406, 6.403, 12.904], [9.322, 0.351, 13.669], [0.875, 10.434, 19.129], [1.33, 3.982, 14.973], [1.778, 9.142, 15.277], [8.206, 6.325, 17.062], [7.338, 3.784, 10.936], [8.347, 1.661, 18.653], [5.555, 9.821, 15.281], [8.483, 10.246, 18.716], [3.156, 2.234, 14.424], [1.382, 1.778, 16.281], [6.92, 2.903, 15.394], [9.496, 2.461, 14.525], [3.96, 8.085, 14.672], [0.352, 3.014, 13.248]]}, "run_times": ["melt and quench of 2 cells with the learned potential PET-MAD, 64 runs (162 atoms): 2,010 to 5,324 s each on 4 vCPUs (AMD EPYC, Intel Xeon).", "r²SCAN relaxation, 127 runs (162 atoms): 122 to 1,111 s each on 16 vCPUs (AMD EPYC, Intel Xeon).", "HSE06 single point, 4 runs (162 atoms): 418 to 564 s each on 16 vCPUs (AMD EPYC)."]}